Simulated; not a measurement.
{"series": "dissociative adsorption, as the reaction changes (crystal: Si; face: (001)-2×1; cover of the other sites: H; at the two atoms of one dimer (bare Si and bare Ga))", "what_changes": "the reaction", "about": "These values are gathered from the members' own records, and the series may have further members that aren't given here. A pair of members is compared in the methods that have both. The methods disagree on it if two put it in opposite orders, each by more than any stated margin, and it's otherwise too close to tell if one is within that margin. Signs are counted likewise. A percentage is null where the mean size is within the margin. Agreement between methods doesn't show that they're right.", "quantities": [{"quantity": "the barrier from the lowest earlier minimum on the surface to the saddle, in eV", "methods_and_checks": ["Plane-wave PAW DFT on slabs in the DFT code, with no zero-point terms. A learned potential proposed the structures, r²SCAN+rVV10 converged them, and any other method is a single point on those. This sort of step missed our check against measurements. Against 3 measured activation energies of hydrides' and HCl's sticking on Si(001) and Ge(001), with zero-point terms added and the lowest of our mechanisms for each, r²SCAN+rVV10 was off by 0.33 eV on average (98% of their mean size), and too low in each. On the same structures the error was 0.26 eV (77%) in HSE06-D3(BJ), 0.21 eV (62%) in rev-vdW-DF2, 0.19 eV (57%) in RPBE. An apparent activation energy of sticking is only a rough measure of the saddle's energy from the gas. RPBE has no dispersion term, so can put a state that dispersion binds, as it does a large adsorbed molecule, far too high. The methods' agreement is therefore also counted without it. A value “on a cluster” is a hybrid's on the slab, corrected to the named method on a cluster that is cut from it, and so isn't independent of that hybrid's."], "members": [{"member": "B₂H₆(g) → BH₃* + BH₃(g)", "note": "Only a part of the step has a saddle."}, {"member": "Ge₂H₆(g) → GeH₃* + GeH₃*", "note": "Its own record lists a doubt. Its reaction energy is for the product in which GeH₃ goes to the Si atom and GeH₃ to the Ga atom, and its other values are for a path on which GeH₃ goes to the Ga atom and GeH₃ to the Si atom.", "r²SCAN+rVV10": 0.69, "HSE06-D3(BJ)": 0.74, "rev-vdW-DF2": 0.6, "RPBE": 0.57, "ωB97M-V on a cluster": 0.86}, {"member": "SiHCl₃(g) → SiHCl₂* + Cl*", "r²SCAN+rVV10": 0.5, "HSE06-D3(BJ)": 0.5, "rev-vdW-DF2": 0.4, "RPBE": 0.58, "ωB97M-V on a cluster": 0.64}, {"member": "SiH₂Cl₂(g) → SiH₂Cl* + Cl*", "r²SCAN+rVV10": 0.45, "HSE06-D3(BJ)": 0.46, "rev-vdW-DF2": 0.38, "RPBE": 0.5, "ωB97M-V on a cluster": 0.59}, {"member": "Si₂H₆(g) → SiH₃* + SiH₃*", "r²SCAN+rVV10": 0.5, "CCSD(T) on a cluster": 0.71, "HSE06-D3(BJ)": 0.52, "rev-vdW-DF2": 0.48, "RPBE": 0.6, "ωB97M-V on a cluster": 0.65}], "agreement": {"margin": 0.03, "all methods but RPBE and ωB97M-V on a cluster and CCSD(T) on a cluster": {"on_each_member's_sign": {"agree": 4, "disagree": 0}, "on_each_pair's_order": {"agree": 4, "disagree": 0, "too_close_to_tell": 2}}, "all methods": {"on_each_member's_sign": {"agree": 4, "disagree": 0}, "on_each_pair's_order": {"agree": 2, "disagree": 0, "too_close_to_tell": 4}}, "HSE06-D3(BJ) against r²SCAN+rVV10": {"on_each_member's_sign": {"agree": 4, "disagree": 0}, "on_each_pair's_order": {"agree": 5, "disagree": 0, "too_close_to_tell": 1}, "mean_difference": 0.02, "mean_absolute_difference_as_percent_of_the_mean_size": 3.7, "mean_absolute_difference_in_changes_between_members_as_percent_of_their_mean_size": 22.2}, "rev-vdW-DF2 against r²SCAN+rVV10": {"on_each_member's_sign": {"agree": 4, "disagree": 0}, "on_each_pair's_order": {"agree": 4, "disagree": 0, "too_close_to_tell": 2}, "mean_difference": -0.07, "mean_absolute_difference_as_percent_of_the_mean_size": 13.1, "mean_absolute_difference_in_changes_between_members_as_percent_of_their_mean_size": 36.1}, "RPBE against r²SCAN+rVV10": {"on_each_member's_sign": {"agree": 4, "disagree": 0}, "on_each_pair's_order": {"agree": 3, "disagree": 0, "too_close_to_tell": 3}, "mean_difference": 0.0275, "mean_absolute_difference_as_percent_of_the_mean_size": 16.4, "mean_absolute_difference_in_changes_between_members_as_percent_of_their_mean_size": 95.8}, "ωB97M-V on a cluster against r²SCAN+rVV10": {"on_each_member's_sign": {"agree": 4, "disagree": 0}, "on_each_pair's_order": {"agree": 5, "disagree": 0, "too_close_to_tell": 1}, "mean_difference": 0.15, "mean_absolute_difference_as_percent_of_the_mean_size": 28.0, "mean_absolute_difference_in_changes_between_members_as_percent_of_their_mean_size": 13.9}}}, {"quantity": "the largest rise on the whole way from the reactants to the products, any desorption included, in eV", "methods_and_checks": ["Plane-wave PAW DFT on slabs in the DFT code, with no zero-point terms. A learned potential proposed the structures, r²SCAN+rVV10 converged them, and any other method is a single point on those. This sort of step missed our check against measurements. Against 3 measured activation energies of hydrides' and HCl's sticking on Si(001) and Ge(001), with zero-point terms added and the lowest of our mechanisms for each, r²SCAN+rVV10 was off by 0.33 eV on average (98% of their mean size), and too low in each. On the same structures the error was 0.26 eV (77%) in HSE06-D3(BJ), 0.21 eV (62%) in rev-vdW-DF2, 0.19 eV (57%) in RPBE. An apparent activation energy of sticking is only a rough measure of the saddle's energy from the gas. RPBE has no dispersion term, so can put a state that dispersion binds, as it does a large adsorbed molecule, far too high. The methods' agreement is therefore also counted without it. A value “on a cluster” is a hybrid's on the slab, corrected to the named method on a cluster that is cut from it, and so isn't independent of that hybrid's."], "members": [{"member": "B₂H₆(g) → BH₃* + BH₃(g)", "r²SCAN+rVV10": 0.75, "CCSD(T) on a cluster": 0.76, "HSE06-D3(BJ)": 0.87, "rev-vdW-DF2": 0.75, "RPBE": 0.62, "ωB97M-V on a cluster": 0.75}, {"member": "Ge₂H₆(g) → GeH₃* + GeH₃*", "note": "Its own record lists a doubt. Its reaction energy is for the product in which GeH₃ goes to the Si atom and GeH₃ to the Ga atom, and its other values are for a path on which GeH₃ goes to the Ga atom and GeH₃ to the Si atom.", "r²SCAN+rVV10": 0.69, "HSE06-D3(BJ)": 0.74, "rev-vdW-DF2": 0.6, "RPBE": 0.78, "ωB97M-V on a cluster": 0.86}, {"member": "SiHCl₃(g) → SiHCl₂* + Cl*", "r²SCAN+rVV10": 0.5, "HSE06-D3(BJ)": 0.5, "rev-vdW-DF2": 0.4, "RPBE": 0.71, "ωB97M-V on a cluster": 0.64}, {"member": "SiH₂Cl₂(g) → SiH₂Cl* + Cl*", "r²SCAN+rVV10": 0.45, "HSE06-D3(BJ)": 0.46, "rev-vdW-DF2": 0.38, "RPBE": 0.6, "ωB97M-V on a cluster": 0.59}, {"member": "Si₂H₆(g) → SiH₃* + SiH₃*", "r²SCAN+rVV10": 0.5, "CCSD(T) on a cluster": 0.71, "HSE06-D3(BJ)": 0.52, "rev-vdW-DF2": 0.48, "RPBE": 0.73, "ωB97M-V on a cluster": 0.65}], "agreement": {"margin": 0.03, "all methods but CCSD(T) on a cluster and RPBE and ωB97M-V on a cluster": {"on_each_member's_sign": {"agree": 5, "disagree": 0}, "on_each_pair's_order": {"agree": 8, "disagree": 0, "too_close_to_tell": 2}}, "all methods": {"on_each_member's_sign": {"agree": 5, "disagree": 0}, "on_each_pair's_order": {"agree": 4, "disagree": 3, "too_close_to_tell": 3}}, "HSE06-D3(BJ) against r²SCAN+rVV10": {"on_each_member's_sign": {"agree": 5, "disagree": 0}, "on_each_pair's_order": {"agree": 9, "disagree": 0, "too_close_to_tell": 1}, "mean_difference": 0.04, "mean_absolute_difference_as_percent_of_the_mean_size": 6.9, "mean_absolute_difference_in_changes_between_members_as_percent_of_their_mean_size": 35.4}, "rev-vdW-DF2 against r²SCAN+rVV10": {"on_each_member's_sign": {"agree": 5, "disagree": 0}, "on_each_pair's_order": {"agree": 8, "disagree": 0, "too_close_to_tell": 2}, "mean_difference": -0.056, "mean_absolute_difference_as_percent_of_the_mean_size": 9.7, "mean_absolute_difference_in_changes_between_members_as_percent_of_their_mean_size": 34.2}, "RPBE against r²SCAN+rVV10": {"on_each_member's_sign": {"agree": 5, "disagree": 0}, "on_each_pair's_order": {"agree": 5, "disagree": 3, "too_close_to_tell": 2}, "mean_difference": 0.11, "mean_absolute_difference_as_percent_of_the_mean_size": 28.0, "mean_absolute_difference_in_changes_between_members_as_percent_of_their_mean_size": 106.3}, "ωB97M-V on a cluster against r²SCAN+rVV10": {"on_each_member's_sign": {"agree": 5, "disagree": 0}, "on_each_pair's_order": {"agree": 8, "disagree": 1, "too_close_to_tell": 1}, "mean_difference": 0.12, "mean_absolute_difference_as_percent_of_the_mean_size": 20.8, "mean_absolute_difference_in_changes_between_members_as_percent_of_their_mean_size": 44.3}, "CCSD(T) on a cluster against r²SCAN+rVV10": {"on_each_member's_sign": {"agree": 2, "disagree": 0}, "on_each_pair's_order": {"agree": 1, "disagree": 0}, "mean_difference": 0.11, "mean_absolute_difference_as_percent_of_the_mean_size": 17.6, "mean_absolute_difference_in_changes_between_members_as_percent_of_their_mean_size": 80.0}}}, {"quantity": "the saddle's energy from the gas, in eV", "methods_and_checks": ["Plane-wave PAW DFT on slabs in the DFT code, with no zero-point terms. A learned potential proposed the structures, r²SCAN+rVV10 converged them, and any other method is a single point on those. This sort of step missed our check against measurements. Against 3 measured activation energies of hydrides' and HCl's sticking on Si(001) and Ge(001), with zero-point terms added and the lowest of our mechanisms for each, r²SCAN+rVV10 was off by 0.33 eV on average (98% of their mean size), and too low in each. On the same structures the error was 0.26 eV (77%) in HSE06-D3(BJ), 0.21 eV (62%) in rev-vdW-DF2, 0.19 eV (57%) in RPBE. An apparent activation energy of sticking is only a rough measure of the saddle's energy from the gas. RPBE has no dispersion term, so can put a state that dispersion binds, as it does a large adsorbed molecule, far too high. The methods' agreement is therefore also counted without it. A value “on a cluster” is a hybrid's on the slab, corrected to the named method on a cluster that is cut from it, and so isn't independent of that hybrid's."], "members": [{"member": "B₂H₆(g) → BH₃* + BH₃(g)", "note": "Only a part of the step has a saddle."}, {"member": "Ge₂H₆(g) → GeH₃* + GeH₃*", "note": "Its own record lists a doubt. Its reaction energy is for the product in which GeH₃ goes to the Si atom and GeH₃ to the Ga atom, and its other values are for a path on which GeH₃ goes to the Ga atom and GeH₃ to the Si atom.", "r²SCAN+rVV10": 0.13, "HSE06-D3(BJ)": 0.0, "rev-vdW-DF2": 0.1, "RPBE": 0.78, "ωB97M-V on a cluster": 0.22}, {"member": "SiHCl₃(g) → SiHCl₂* + Cl*", "r²SCAN+rVV10": 0.06, "HSE06-D3(BJ)": -0.08, "rev-vdW-DF2": -0.01, "RPBE": 0.71, "ωB97M-V on a cluster": 0.12}, {"member": "SiH₂Cl₂(g) → SiH₂Cl* + Cl*", "r²SCAN+rVV10": -0.01, "HSE06-D3(BJ)": -0.13, "rev-vdW-DF2": -0.05, "RPBE": 0.6, "ωB97M-V on a cluster": 0.06}, {"member": "Si₂H₆(g) → SiH₃* + SiH₃*", "r²SCAN+rVV10": 0.05, "CCSD(T) on a cluster": 0.22, "HSE06-D3(BJ)": -0.09, "rev-vdW-DF2": 0.07, "RPBE": 0.73, "ωB97M-V on a cluster": 0.15}], "agreement": {"margin": 0.03, "all methods but RPBE and ωB97M-V on a cluster and CCSD(T) on a cluster": {"on_each_member's_sign": {"agree": 0, "disagree": 2, "too_close_to_tell": 2}, "on_each_pair's_order": {"agree": 4, "disagree": 0, "too_close_to_tell": 2}}, "all methods": {"on_each_member's_sign": {"agree": 0, "disagree": 3, "too_close_to_tell": 1}, "on_each_pair's_order": {"agree": 4, "disagree": 0, "too_close_to_tell": 2}}, "HSE06-D3(BJ) against r²SCAN+rVV10": {"on_each_member's_sign": {"agree": 0, "disagree": 2, "too_close_to_tell": 2}, "on_each_pair's_order": {"agree": 5, "disagree": 0, "too_close_to_tell": 1}, "mean_difference": -0.133, "mean_absolute_difference_as_percent_of_the_mean_size": 212.0, "mean_absolute_difference_in_changes_between_members_as_percent_of_their_mean_size": 16.3}, "rev-vdW-DF2 against r²SCAN+rVV10": {"on_each_member's_sign": {"agree": 2, "disagree": 0, "too_close_to_tell": 2}, "on_each_pair's_order": {"agree": 4, "disagree": 0, "too_close_to_tell": 2}, "mean_difference": -0.03, "mean_absolute_difference_as_percent_of_the_mean_size": 64.0, "mean_absolute_difference_in_changes_between_members_as_percent_of_their_mean_size": 65.1}, "RPBE against r²SCAN+rVV10": {"on_each_member's_sign": {"agree": 3, "disagree": 0, "too_close_to_tell": 1}, "on_each_pair's_order": {"agree": 5, "disagree": 0, "too_close_to_tell": 1}, "mean_difference": 0.647, "mean_absolute_difference_as_percent_of_the_mean_size": 1036.0, "mean_absolute_difference_in_changes_between_members_as_percent_of_their_mean_size": 48.8}, "ωB97M-V on a cluster against r²SCAN+rVV10": {"on_each_member's_sign": {"agree": 3, "disagree": 0, "too_close_to_tell": 1}, "on_each_pair's_order": {"agree": 5, "disagree": 0, "too_close_to_tell": 1}, "mean_difference": 0.08, "mean_absolute_difference_as_percent_of_the_mean_size": 128.0, "mean_absolute_difference_in_changes_between_members_as_percent_of_their_mean_size": 32.6}}}, {"quantity": "the adsorption energy, in eV", "methods_and_checks": ["Plane-wave PAW DFT on slabs in the DFT code, with no zero-point terms. A learned potential proposed the structures, r²SCAN+rVV10 converged them, and any other method is a single point on those. This sort of step missed our check against measurements. Against 3 measured activation energies of hydrides' and HCl's sticking on Si(001) and Ge(001), with zero-point terms added and the lowest of our mechanisms for each, r²SCAN+rVV10 was off by 0.33 eV on average (98% of their mean size), and too low in each. On the same structures the error was 0.26 eV (77%) in HSE06-D3(BJ), 0.21 eV (62%) in rev-vdW-DF2, 0.19 eV (57%) in RPBE. An apparent activation energy of sticking is only a rough measure of the saddle's energy from the gas. RPBE has no dispersion term, so can put a state that dispersion binds, as it does a large adsorbed molecule, far too high. The methods' agreement is therefore also counted without it. A value “on a cluster” is a hybrid's on the slab, corrected to the named method on a cluster that is cut from it, and so isn't independent of that hybrid's."], "members": [{"member": "B₂H₆(g) → BH₃* + BH₃(g)", "r²SCAN+rVV10": -0.37, "CCSD(T) on a cluster": -0.38, "HSE06-D3(BJ)": -0.43, "rev-vdW-DF2": -0.34, "RPBE": 0.12, "ωB97M-V on a cluster": -0.39}, {"member": "Ge₂H₆(g) → GeH₃* + GeH₃*", "note": "Its own record lists a doubt. Its reaction energy is for the product in which GeH₃ goes to the Si atom and GeH₃ to the Ga atom, and its other values are for a path on which GeH₃ goes to the Ga atom and GeH₃ to the Si atom.", "r²SCAN+rVV10": -0.55, "HSE06-D3(BJ)": -0.74, "rev-vdW-DF2": -0.51, "RPBE": 0.21, "ωB97M-V on a cluster": -0.64}, {"member": "SiHCl₃(g) → SiHCl₂* + Cl*", "r²SCAN+rVV10": -0.45, "HSE06-D3(BJ)": -0.58, "rev-vdW-DF2": -0.41, "RPBE": 0.13, "ωB97M-V on a cluster": -0.52}, {"member": "SiH₂Cl₂(g) → SiH₂Cl* + Cl*", "r²SCAN+rVV10": -0.46, "HSE06-D3(BJ)": -0.59, "rev-vdW-DF2": -0.43, "RPBE": 0.1, "ωB97M-V on a cluster": -0.53}, {"member": "Si₂H₆(g) → SiH₃* + SiH₃*", "r²SCAN+rVV10": -0.46, "CCSD(T) on a cluster": -0.49, "HSE06-D3(BJ)": -0.61, "rev-vdW-DF2": -0.41, "RPBE": 0.12, "ωB97M-V on a cluster": -0.5}], "agreement": {"margin": 0.03, "all methods but CCSD(T) on a cluster and RPBE and ωB97M-V on a cluster": {"on_each_member's_sign": {"agree": 5, "disagree": 0}, "on_each_pair's_order": {"agree": 7, "disagree": 0, "too_close_to_tell": 3}}, "all methods": {"on_each_member's_sign": {"agree": 0, "disagree": 5}, "on_each_pair's_order": {"agree": 0, "disagree": 4, "too_close_to_tell": 6}}, "HSE06-D3(BJ) against r²SCAN+rVV10": {"on_each_member's_sign": {"agree": 5, "disagree": 0}, "on_each_pair's_order": {"agree": 7, "disagree": 0, "too_close_to_tell": 3}, "mean_difference": -0.132, "mean_absolute_difference_as_percent_of_the_mean_size": 28.8, "mean_absolute_difference_in_changes_between_members_as_percent_of_their_mean_size": 75.7}, "rev-vdW-DF2 against r²SCAN+rVV10": {"on_each_member's_sign": {"agree": 5, "disagree": 0}, "on_each_pair's_order": {"agree": 7, "disagree": 0, "too_close_to_tell": 3}, "mean_difference": 0.038, "mean_absolute_difference_as_percent_of_the_mean_size": 8.3, "mean_absolute_difference_in_changes_between_members_as_percent_of_their_mean_size": 13.5}, "RPBE against r²SCAN+rVV10": {"on_each_member's_sign": {"agree": 0, "disagree": 5}, "on_each_pair's_order": {"agree": 0, "disagree": 4, "too_close_to_tell": 6}, "mean_difference": 0.594, "mean_absolute_difference_as_percent_of_the_mean_size": 129.7, "mean_absolute_difference_in_changes_between_members_as_percent_of_their_mean_size": 151.4}, "ωB97M-V on a cluster against r²SCAN+rVV10": {"on_each_member's_sign": {"agree": 5, "disagree": 0}, "on_each_pair's_order": {"agree": 7, "disagree": 0, "too_close_to_tell": 3}, "mean_difference": -0.058, "mean_absolute_difference_as_percent_of_the_mean_size": 12.7, "mean_absolute_difference_in_changes_between_members_as_percent_of_their_mean_size": 45.9}, "CCSD(T) on a cluster against r²SCAN+rVV10": {"on_each_member's_sign": {"agree": 2, "disagree": 0}, "on_each_pair's_order": {"agree": 1, "disagree": 0}, "mean_difference": -0.02, "mean_absolute_difference_as_percent_of_the_mean_size": 4.8, "mean_absolute_difference_in_changes_between_members_as_percent_of_their_mean_size": 22.2}}}, {"quantity": "the reaction energy, in eV", "methods_and_checks": ["Plane-wave PAW DFT on slabs in the DFT code, with no zero-point terms. A learned potential proposed the structures, r²SCAN+rVV10 converged them, and any other method is a single point on those. This sort of step missed our check against measurements. Against 3 measured activation energies of hydrides' and HCl's sticking on Si(001) and Ge(001), with zero-point terms added and the lowest of our mechanisms for each, r²SCAN+rVV10 was off by 0.33 eV on average (98% of their mean size), and too low in each. On the same structures the error was 0.26 eV (77%) in HSE06-D3(BJ), 0.21 eV (62%) in rev-vdW-DF2, 0.19 eV (57%) in RPBE. An apparent activation energy of sticking is only a rough measure of the saddle's energy from the gas. RPBE has no dispersion term, so can put a state that dispersion binds, as it does a large adsorbed molecule, far too high. The methods' agreement is therefore also counted without it. A value “on a cluster” is a hybrid's on the slab, corrected to the named method on a cluster that is cut from it, and so isn't independent of that hybrid's."], "members": [{"member": "B₂H₆(g) → BH₃* + BH₃(g)", "r²SCAN+rVV10": 0.38, "CCSD(T) on a cluster": 0.38, "HSE06-D3(BJ)": 0.44, "rev-vdW-DF2": 0.41, "RPBE": 0.62, "ωB97M-V on a cluster": 0.36}, {"member": "Ge₂H₆(g) → GeH₃* + GeH₃*", "note": "Its own record lists a doubt. Its reaction energy is for the product in which GeH₃ goes to the Si atom and GeH₃ to the Ga atom, and its other values are for a path on which GeH₃ goes to the Ga atom and GeH₃ to the Si atom. The program warned of one of its states in HSE06-D3(BJ).", "r²SCAN+rVV10": -1.33, "HSE06-D3(BJ)": -1.4, "rev-vdW-DF2": -1.4, "RPBE": -0.81}, {"member": "SiHCl₃(g) → SiHCl₂* + Cl*", "note": "The program warned of one of its states in HSE06-D3(BJ).", "r²SCAN+rVV10": -1.38, "HSE06-D3(BJ)": -1.5, "rev-vdW-DF2": -1.45, "RPBE": -0.64}, {"member": "SiH₂Cl₂(g) → SiH₂Cl* + Cl*", "r²SCAN+rVV10": -1.29, "HSE06-D3(BJ)": -1.36, "rev-vdW-DF2": -1.35, "RPBE": -0.7}, {"member": "Si₂H₆(g) → SiH₃* + SiH₃*", "note": "The program warned of one of its states in HSE06-D3(BJ).", "r²SCAN+rVV10": -1.26, "HSE06-D3(BJ)": -1.33, "rev-vdW-DF2": -1.34, "RPBE": -0.78}], "agreement": {"margin": 0.03, "all methods but CCSD(T) on a cluster and RPBE and ωB97M-V on a cluster": {"on_each_member's_sign": {"agree": 5, "disagree": 0}, "on_each_pair's_order": {"agree": 9, "disagree": 0, "too_close_to_tell": 1}}, "all methods": {"on_each_member's_sign": {"agree": 5, "disagree": 0}, "on_each_pair's_order": {"agree": 5, "disagree": 3, "too_close_to_tell": 2}}, "HSE06-D3(BJ) against r²SCAN+rVV10": {"on_each_member's_sign": {"agree": 5, "disagree": 0}, "on_each_pair's_order": {"agree": 9, "disagree": 0, "too_close_to_tell": 1}, "mean_difference": -0.054, "mean_absolute_difference_as_percent_of_the_mean_size": 6.9, "mean_absolute_difference_in_changes_between_members_as_percent_of_their_mean_size": 10.0}, "rev-vdW-DF2 against r²SCAN+rVV10": {"on_each_member's_sign": {"agree": 5, "disagree": 0}, "on_each_pair's_order": {"agree": 9, "disagree": 0, "too_close_to_tell": 1}, "mean_difference": -0.05, "mean_absolute_difference_as_percent_of_the_mean_size": 5.5, "mean_absolute_difference_in_changes_between_members_as_percent_of_their_mean_size": 6.4}, "RPBE against r²SCAN+rVV10": {"on_each_member's_sign": {"agree": 5, "disagree": 0}, "on_each_pair's_order": {"agree": 5, "disagree": 3, "too_close_to_tell": 2}, "mean_difference": 0.514, "mean_absolute_difference_as_percent_of_the_mean_size": 45.6, "mean_absolute_difference_in_changes_between_members_as_percent_of_their_mean_size": 30.9}}}]}